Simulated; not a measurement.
{"property": "core-level binding energies and their shifts (XPS)", "surface": "bare NiSi(010), in the setting Pnma, whose b is the shortest axis", "species": "Ta(NMe2)5 (pentakis(dimethylamido)tantalum), after a reaction on the surface. It is split into C8H24N4Ta (bonded to the surface's Ni and Si) and C2H6N (bonded to the surface's Ni and Si). Within the adsorbate 1 Ta–N bond opened.", "series": ["Core levels of the products of the adsorption of compounds of Ta on bare NiSi(010), in the setting Pnma, whose b is the shortest axis, changing the ligands", "Core levels of the products of the adsorption of Ta(NMe2)5 on bare silicides and aluminides, changing the compound"], "slab": "The slab was cut from the bulk crystal, with 5 atomic layers. The lowest 2 are held at the bulk's places. Its pattern was then repeated in a wider cell. Here its cell has 80 Ni, 80 Si, Ta, 10 C, 5 N and 30 H in all, on 2.26 nm², which makes 0.44 of the added species per nm². This five-layer slab takes a (1×2) distortion of up to 0.5 Å, which is calculated and not a measured one, and an adsorbate can change it. The clean face is metastable, as a rearranged form of a slab of 80 atoms lies about 0.1 eV lower in r²SCAN+rVV10.", "definition": "A binding energy is the energy that takes one electron out of that atom's core shell, with the other electrons relaxed and the nuclei held, as in the main line of an X-ray photoelectron spectrum (XPS). It counts from the Fermi level. For a shift from a gas, the clean face's work function is added. A shift is this line less the other, so that a positive one is a higher binding energy. Its initial-state part is the change in the depth of the shell's Kohn–Sham level without a hole, and its final-state part is the rest, which is negative where the hole is better screened. Satellites, multiplets and vibrations are left out.", "method": "Plane-wave PAW DFT in VASP 6.6.1, in r²SCAN, RPBE and PBEsol, all on that one structure, with a cutoff of 450 eV, real-space projectors, Gaussian smearing of 0.15 eV, a shifted 2×2 mesh, and the Coulomb kernel cut off across the vacuum. The PAW files are Ni, Si_GW, Ta_pv, C, N_GW and H. Each energy is the difference of two self-consistent total energies, with and without the hole (ΔSCF). The hole is spherical and has no spin, and the rest of the core is frozen. The runs have no spin. The electron goes to the Fermi level. Our own classical correction, for a charge and its mirror image with the calculated dipole, takes out the repulsion of the hole's periodic images. Charges are Bader's, from critic2, and count the hole's own. They're only a rough guide to a shift, since a hole makes its atom's basin swell, and the border between two atoms of one element moves easily. So a species' gain of Bader electrons overstates what the hole draws from the slab, most of all where its atom is bonded to the surface. A bond here is a distance within about 0.4 Å of the sum of two covalent radii.", "scale": "The calculation gives only differences, so each functional is made to match one measured line of each element, which no shift depends on: Ta 4f7/2 at 21.6 eV from the Fermi level in tantalum (as given by the X-Ray Data Booklet); N 1s at 405.52 eV in NH3 gas (as given by Jana and Herbert, 2023); C 1s at 290.84 eV in CH4 gas (as given by Wang and Chong, 2025); Ni 2p3/2 at 852.8 eV from the Fermi level in NiAl (as given by Hsu et al., 1988); Si 2p3/2 at 107.1 eV in SiH4 gas (our estimate from the 107.3 eV that Ozaki et al., 2016 give for Si 2p, which we take for the doublet's centre).", "known_errors": "Our lab check was on faces of metals, clean and with atoms or small molecules. r²SCAN missed 19 measured shifts of the substrate's own top atoms by 0.07 eV on average, or 20% of their mean size (RPBE by 0.06 eV and PBEsol by 0.06 eV), and by 0.1 at most, and had the right sign in 15 of the 15 of 0.2 eV or more. It missed 34 binding energies by 0.20 eV on average, or 0.05% (RPBE by 0.26 eV and PBEsol by 0.27 eV), and by 0.7 at most. In a change of those from one species or surface to another it missed by 0.29 eV, or 23% of the changes' mean size. That met our own marks. It had no case like this one, with such a species on this sort of substrate, so these values' errors may be larger. A transition metal's own line in a compound is less sure: r²SCAN missed 6 measured shifts of Ti, Cr, Fe and Co between gases by 0.45 eV on average, or 18% (HSE06 by 0.30 eV). The scale of Ta and Ni is set in a metallic crystal, and carries over to other materials less well. On such scales r²SCAN's binding energies of gases were off from measurements by -0.1 to +0.1 eV for Sn, -1.2 to -0.3 eV for Ti, -1.1 to -0.3 eV for Cr, +0.3 to +0.4 eV for Fe and +0.2 to +0.9 eV for Co (at most 0.3%), and no other element was tested. A distance between such a line and another element's has that error too, and shifts between like compounds should be surer. On the molecules by which we chose the PAW files, r²SCAN's shifts differed on average from those of all-electron PySCF, whose whole core relaxes, by 0.19 eV for Ta (6%; 3 molecules; 0.07 eV in the final-state part alone), 0.04 eV for N (1%; 8 molecules; 0.02 eV in the final-state part alone), 0.05 eV for C (1%; 10 molecules; 0.03 eV in the final-state part alone), 0.08 eV for Ni (8%; 3 molecules; 0.23 eV in the final-state part alone) and 0.18 eV for Si (7%; 6 molecules; 0.11 eV in the final-state part alone). In tests on Al, Cu or Ru, a line moved by 0.02 eV on average and 0.07 at most with the holes twice as far apart, at the same coverage (6 holes, in PBEsol); by 0.01 eV on average and 0.02 at most with a finer k-mesh (6 holes, in PBEsol); by 0.04 eV on average and 0.14 at most with a cutoff of 600 eV and exact projectors (6 holes, in r²SCAN). At the top of a tall species the holes' distance moved one by 0.11 eV. No thicker slab of a metal was tested. No shift of a surface species from a free molecule was checked against measurements, and such a one also has the error of the face's vacuum level. The lines are for this coverage, and include the field of the species in the other cells. In three PBEsol tests outside metals, a quarter of the coverage moved a line by 0.14 to 0.37 eV, or 14 to 27% of the species' change to the vacuum level. A line also depends on its structure: bonds 0.02 Å shorter moved one molecule's Hf 4f by 0.22 eV.", "substrate": {"about": "Its own lines are of a hole in a supercell of 96 atoms of the bulk crystal, at the slab's calculated lattice. The scales' crystals have lattices of their own, so even a pure metal's line can differ a little from the one that sets its scale.", "binding_energy_eV": {"Ni 2p3/2": {"r²SCAN": 853.74, "RPBE": 853.68, "PBEsol": 853.66}, "Si 2p3/2": {"r²SCAN": 99.57, "RPBE": 99.68, "PBEsol": 99.77}}, "clean_face's_work_function_eV": {"r²SCAN": 4.72, "RPBE": 4.54, "PBEsol": 4.73}, "work_function_with_the_species_in_r²SCAN_eV": 3.33}, "lines": [{"line": "Ta 4f7/2", "atom": "Ta1", "which_is": "Ta in C8H24N4Ta, bonded to 4 N, and to 2 Ni of the surface", "atoms_like_it_with_itself": 1, "bond_lengths_ang": {"N": [1.96, 2.03, 2.05, 2.18], "surface Ni": [2.66, 2.8]}, "height_over_the_clean_face's_outermost_heavy_atom_ang": 2.5, "binding_energy_eV": {"r²SCAN": 24.29, "RPBE": 24.07, "PBEsol": 23.98}, "shifts": [{"from": "free Ta(NMe2)5's Ta bonded to 5 N", "eV": {"r²SCAN": -0.36, "RPBE": -0.4, "PBEsol": -0.18}, "initial-state_part_in_r²SCAN_eV": 2.31, "final-state_part_in_r²SCAN_eV": -2.67}], "in_r²SCAN": {"bader_charge_without_and_with_the_hole_e": [2.22, 1.7], "species'_gain_of_bader_electrons_with_the_hole": 1.17, "correction_for_the_hole's_images_already_included_eV": 0.0}}, {"line": "N 1s", "atom": "N2", "which_is": "N in C2H6N, bonded to 2 C, and to Si and Ni of the surface", "atoms_like_it_with_itself": 1, "bond_lengths_ang": {"C": [1.46, 1.47], "surface Si": [1.83], "surface Ni": [2.15]}, "height_over_the_clean_face's_outermost_heavy_atom_ang": 1.7, "binding_energy_eV": {"r²SCAN": 398.91, "RPBE": 398.92, "PBEsol": 399.08}, "shifts": [{"from": "free Ta(NMe2)5's N bonded to 2 C and Ta (the mean of 5 such atoms, at 402.88 eV in r²SCAN, which lie from 402.74 to 403.32)", "eV": {"r²SCAN": 0.74, "RPBE": 0.63, "PBEsol": 0.75}, "initial-state_part_in_r²SCAN_eV": 2.77, "final-state_part_in_r²SCAN_eV": -2.03}], "in_r²SCAN": {"bader_charge_without_and_with_the_hole_e": [-1.46, -1.31], "species'_gain_of_bader_electrons_with_the_hole": 0.5, "correction_for_the_hole's_images_already_included_eV": -0.01}}, {"line": "C 1s", "atom": "C3", "which_is": "C in C8H24N4Ta, bonded to 3 H and N", "atoms_like_it_with_itself": 8, "bond_lengths_ang": {"H": [1.09, 1.1, 1.1], "N": [1.46]}, "height_over_the_clean_face's_outermost_heavy_atom_ang": 5.4, "doubt": "The hole draws much of an electron from the slab, although it lies over 4 Å above the surface. That state may be weak in a spectrum, whose main line would then lie higher.", "binding_energy_eV": {"r²SCAN": 286.39, "RPBE": 286.34, "PBEsol": 286.33}, "shifts": [{"from": "free Ta(NMe2)5's C bonded to 3 H and N", "eV": {"r²SCAN": 0.44, "RPBE": 0.29, "PBEsol": 0.41}, "initial-state_part_in_r²SCAN_eV": 1.94, "final-state_part_in_r²SCAN_eV": -1.5}], "in_r²SCAN": {"bader_charge_without_and_with_the_hole_e": [0.32, -0.76], "species'_gain_of_bader_electrons_with_the_hole": 0.72, "range_of_the_like_atoms'_initial-state_shifts_from_this_one_eV": [-0.12, 0.19], "correction_for_the_hole's_images_already_included_eV": -0.09}}, {"line": "N 1s", "atom": "N4", "which_is": "N in C8H24N4Ta, bonded to 2 C and Ta, and to Si of the surface", "atoms_like_it_with_itself": 1, "bond_lengths_ang": {"C": [1.47, 1.49], "Ta": [2.18], "surface Si": [1.91]}, "height_over_the_clean_face's_outermost_heavy_atom_ang": 1.9, "binding_energy_eV": {"r²SCAN": 399.72, "RPBE": 399.7, "PBEsol": 399.84}, "shifts": [{"from": "free Ta(NMe2)5's N bonded to 2 C and Ta (the mean of 5 such atoms, at 402.88 eV in r²SCAN, which lie from 402.74 to 403.32)", "eV": {"r²SCAN": 1.56, "RPBE": 1.41, "PBEsol": 1.52}, "initial-state_part_in_r²SCAN_eV": 3.54, "final-state_part_in_r²SCAN_eV": -1.98}], "in_r²SCAN": {"bader_charge_without_and_with_the_hole_e": [-1.47, -1.31], "species'_gain_of_bader_electrons_with_the_hole": 0.6, "correction_for_the_hole's_images_already_included_eV": 0.0}}, {"line": "N 1s", "atom": "N5", "which_is": "N in C8H24N4Ta, bonded to 2 C and Ta, and to Ni of the surface", "atoms_like_it_with_itself": 1, "bond_lengths_ang": {"C": [1.47, 1.47], "Ta": [2.03], "surface Ni": [2.09]}, "height_over_the_clean_face's_outermost_heavy_atom_ang": 2.4, "binding_energy_eV": {"r²SCAN": 399.26, "RPBE": 399.26, "PBEsol": 399.4}, "shifts": [{"from": "free Ta(NMe2)5's N bonded to 2 C and Ta (the mean of 5 such atoms, at 402.88 eV in r²SCAN, which lie from 402.74 to 403.32)", "eV": {"r²SCAN": 1.1, "RPBE": 0.97, "PBEsol": 1.07}, "initial-state_part_in_r²SCAN_eV": 3.13, "final-state_part_in_r²SCAN_eV": -2.03}], "in_r²SCAN": {"bader_charge_without_and_with_the_hole_e": [-1.22, -1.18], "species'_gain_of_bader_electrons_with_the_hole": 0.7, "correction_for_the_hole's_images_already_included_eV": -0.01}}, {"line": "N 1s", "atom": "N6", "which_is": "N in C8H24N4Ta, bonded to 2 C and Ta", "atoms_like_it_with_itself": 2, "bond_lengths_ang": {"C": [1.45, 1.46], "Ta": [2.05]}, "height_over_the_clean_face's_outermost_heavy_atom_ang": 4.4, "doubt": "The hole draws much of an electron from the slab, although it lies over 4 Å above the surface. That state may be weak in a spectrum, whose main line would then lie higher.", "binding_energy_eV": {"r²SCAN": 398.53, "RPBE": 398.53, "PBEsol": 398.68}, "shifts": [{"from": "free Ta(NMe2)5's N bonded to 2 C and Ta (the mean of 5 such atoms, at 402.88 eV in r²SCAN, which lie from 402.74 to 403.32)", "eV": {"r²SCAN": 0.36, "RPBE": 0.23, "PBEsol": 0.36}, "initial-state_part_in_r²SCAN_eV": 2.04, "final-state_part_in_r²SCAN_eV": -1.68}], "in_r²SCAN": {"bader_charge_without_and_with_the_hole_e": [-1.25, -1.18], "species'_gain_of_bader_electrons_with_the_hole": 0.74, "range_of_the_like_atoms'_initial-state_shifts_from_this_one_eV": [0.0, 0.33], "correction_for_the_hole's_images_already_included_eV": -0.06}}, {"line": "C 1s", "atom": "C7", "which_is": "C in C2H6N, bonded to 3 H and N", "atoms_like_it_with_itself": 2, "bond_lengths_ang": {"H": [1.09, 1.09, 1.1], "N": [1.46]}, "height_over_the_clean_face's_outermost_heavy_atom_ang": 2.4, "binding_energy_eV": {"r²SCAN": 285.73, "RPBE": 285.71, "PBEsol": 285.68}, "shifts": [{"from": "free Ta(NMe2)5's C bonded to 3 H and N", "eV": {"r²SCAN": -0.22, "RPBE": -0.34, "PBEsol": -0.23}, "initial-state_part_in_r²SCAN_eV": 1.65, "final-state_part_in_r²SCAN_eV": -1.87}], "in_r²SCAN": {"bader_charge_without_and_with_the_hole_e": [0.35, -0.77], "species'_gain_of_bader_electrons_with_the_hole": 0.46, "range_of_the_like_atoms'_initial-state_shifts_from_this_one_eV": [0.0, 0.05], "correction_for_the_hole's_images_already_included_eV": -0.01}}, {"line": "Ni 2p3/2", "atom": "Ni8", "which_is": "surface Ni bonded to 4 Si, and to N and Ta of the species", "atoms_like_it_with_itself": 1, "bond_lengths_ang": {"Si": [2.3, 2.33, 2.39, 2.42], "species N": [2.09], "species Ta": [2.66]}, "height_over_the_clean_face's_outermost_heavy_atom_ang": 0.4, "binding_energy_eV": {"r²SCAN": 853.18, "RPBE": 853.13, "PBEsol": 853.13}, "shifts": [{"from": "the substrate's own line", "eV": {"r²SCAN": -0.56, "RPBE": -0.55, "PBEsol": -0.53}, "initial-state_part_in_r²SCAN_eV": -0.47, "final-state_part_in_r²SCAN_eV": -0.09}], "in_r²SCAN": {"bader_charge_without_and_with_the_hole_e": [-0.31, 0.04], "correction_for_the_hole's_images_already_included_eV": 0.0}}, {"line": "Si 2p3/2", "atom": "Si9", "which_is": "surface Si bonded to 4 Ni and Si, and to N of the species", "atoms_like_it_with_itself": 2, "bond_lengths_ang": {"Ni": [2.25, 2.33, 2.43, 2.46], "Si": [2.58], "species N": [1.83]}, "height_over_the_clean_face's_outermost_heavy_atom_ang": 0.1, "binding_energy_eV": {"r²SCAN": 99.88, "RPBE": 99.95, "PBEsol": 100.05}, "shifts": [{"from": "the substrate's own line", "eV": {"r²SCAN": 0.31, "RPBE": 0.27, "PBEsol": 0.29}, "initial-state_part_in_r²SCAN_eV": 0.28, "final-state_part_in_r²SCAN_eV": 0.03}], "in_r²SCAN": {"bader_charge_without_and_with_the_hole_e": [0.92, 0.26], "range_of_the_like_atoms'_initial-state_shifts_from_this_one_eV": [0.0, 0.1], "correction_for_the_hole's_images_already_included_eV": 0.0}}, {"line": "Ni 2p3/2", "atom": "Ni10", "which_is": "surface Ni bonded to 4 Si, and to N of the species", "atoms_like_it_with_itself": 1, "bond_lengths_ang": {"Si": [2.23, 2.24, 2.25, 2.32], "species N": [2.15]}, "height_over_the_clean_face's_outermost_heavy_atom_ang": 0.3, "binding_energy_eV": {"r²SCAN": 852.82, "RPBE": 852.79, "PBEsol": 852.8}, "shifts": [{"from": "the substrate's own line", "eV": {"r²SCAN": -0.92, "RPBE": -0.88, "PBEsol": -0.87}, "initial-state_part_in_r²SCAN_eV": -0.97, "final-state_part_in_r²SCAN_eV": 0.05}], "in_r²SCAN": {"bader_charge_without_and_with_the_hole_e": [-0.46, -0.06], "correction_for_the_hole's_images_already_included_eV": 0.0}}, {"line": "Ni 2p3/2", "atom": "Ni11", "which_is": "surface Ni bonded to 5 Si, and to Ta of the species", "atoms_like_it_with_itself": 1, "bond_lengths_ang": {"Si": [2.3, 2.31, 2.34, 2.42, 2.59], "species Ta": [2.8]}, "height_over_the_clean_face's_outermost_heavy_atom_ang": 0.0, "binding_energy_eV": {"r²SCAN": 853.36, "RPBE": 853.3, "PBEsol": 853.29}, "shifts": [{"from": "the substrate's own line", "eV": {"r²SCAN": -0.38, "RPBE": -0.38, "PBEsol": -0.37}, "initial-state_part_in_r²SCAN_eV": -0.3, "final-state_part_in_r²SCAN_eV": -0.08}], "in_r²SCAN": {"bader_charge_without_and_with_the_hole_e": [-0.46, -0.1], "correction_for_the_hole's_images_already_included_eV": 0.0}}], "agreement_of_the_functionals": {"shifts_whose_sign_they_agree_on": 11, "shifts_whose_sign_they_disagree_on": 0, "their_mean_span": "0.10 eV, or 16% of the shifts' mean size"}, "clean_face's_top_atoms'_binding_energies_in_r²SCAN_eV": ["Si bonded to 4 Ni and Si, 0.0 Å deep: 98.99", "Ni bonded to 4 Si, 0.0 Å deep: 852.90", "Si bonded to 5 Ni, 0.0 Å deep: 99.49", "Ni bonded to 5 Si, 0.1 Å deep: 852.82", "Ni bonded to 6 Si, 1.4 Å deep: 853.49", "Si bonded to 6 Ni and Si, 1.7 Å deep: 99.35", "Ni bonded to 6 Si, 2.0 Å deep: 853.55"], "structure": {"about": "In Å, with z along the outward normal. The atoms with lines are numbered, and the rest of the species and the slab's nearest atoms follow.", "cell_ang": [[15.057, 0.0, 0.0], [-1.294, 15.001, 0.0], [0.0, 0.0, 23.0]], "atoms": ["Ta1 0.00 0.00 0.00", "N2 5.76 -0.66 -0.82", "C3 0.13 0.44 2.86", "N4 1.03 -1.82 -0.62", "N5 1.21 1.62 -0.10", "N6 0.54 -0.58 1.89", "C7 5.92 0.65 -0.19", "Ni8 0.91 1.29 -2.14", "Si9 5.05 -0.96 -2.48", "Ni10 7.28 -1.07 -2.28", "Ni11 -1.13 -0.22 -2.55", "C -2.61 1.50 0.65", "N -1.85 0.27 0.57", "C -2.62 -0.86 1.05", "H -2.86 1.73 1.70", "H -2.07 2.35 0.24", "H -3.55 1.42 0.09", "H -2.03 -1.77 1.06", "H -3.50 -1.03 0.41", "H -2.97 -0.67 2.08", "C 0.83 2.92 0.46", "C 2.61 1.36 0.26", "H 0.98 2.93 1.54", "H -0.21 3.15 0.24", "H 1.44 3.71 0.00", "H 2.98 0.46 -0.23", "H 2.72 1.25 1.35", "H 3.23 2.20 -0.08", "C 1.10 -1.68 2.64", "H -0.29 1.33 2.39", "H 0.98 0.76 3.47", "H -0.64 0.04 3.55", "H 2.02 -1.38 3.17", "H 1.35 -2.53 2.02", "H 0.39 -2.02 3.41", "C 0.10 -2.92 -0.31", "C 2.41 -2.11 -0.15", "H -0.88 -2.72 -0.76", "H -0.02 -3.04 0.77", "H 0.46 -3.87 -0.74", "H 2.52 -3.18 0.04", "H 3.12 -1.85 -0.93", "H 2.65 -1.55 0.75", "C 5.78 -1.71 0.20", "H 5.00 -1.53 0.96", "H 5.61 -2.69 -0.26", "H 6.75 -1.72 0.70", "H 6.90 0.70 0.30", "H 5.88 1.44 -0.94", "H 5.15 0.83 0.56", "Si 1.05 -1.08 -2.39", "Si 7.14 -2.16 -4.23", "Si 9.36 -1.86 -2.59", "Ni -2.26 -2.61 -2.57", "Si -0.14 1.08 -4.17", "Si -3.40 -0.56 -2.64", "Si 7.28 0.65 -3.84", "Ni 5.00 0.84 -3.95", "Si -0.07 3.34 -2.67", "Si 1.47 -4.88 -2.66", "Si 2.59 1.54 -3.86", "Si -0.57 -2.10 -3.96", "Ni 5.87 -3.24 -2.71", "Ni 2.98 -0.71 -3.78", "Ni -2.38 0.76 -4.55", "Si 3.98 -2.82 -3.92", "Ni 9.31 0.49 -2.67", "Si -2.47 2.00 -2.65", "Si 4.43 2.71 -2.75", "Ni 2.26 3.50 -2.71", "Si -2.35 -4.84 -2.54", "Ni 3.65 -4.57 -2.56", "Si 8.29 2.59 -2.69", "Ni -0.68 -0.65 -5.76"]}, "run_times": ["the ground state of a slab in VASP, in PBEsol and then RPBE and then r²SCAN (206 atoms): 2,280 s on 32 vCPUs (Intel Xeon).", "a core hole of a slab in VASP, in PBEsol and then RPBE and then r²SCAN, 11 runs (206 atoms): 1,712 to 4,096 s each on 32 vCPUs (AMD EPYC, Intel Xeon)."]}